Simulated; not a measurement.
{"material": "amorphous Sb₄₈Se₅₂", "family": "infrared chalcogenide glasses", "design": {"base": "Se", "second": "Sb", "second_percent": 48, "third": null, "third_percent": 0, "fourth": null, "fourth_percent": 0}, "nominal_atomic_percent": {"Sb": 48.0, "Se": 52.0}, "method": "A learned potential (a NEP) cooled 6 melts of about 100 atoms (starting temperature 1200 K) at 0.7 K/ps, under 0.3 GPa, and another, PET-MAD, annealed them. r²SCAN+rVV10 then relaxed each glass's atoms and volume at 0 K. The melts were cooled under a load, which was chosen to bring six trial glasses near their measured densities. So fast a quench leaves more disorder than a real glass has, and the composition may really crystallise or unmix. VASP then calculated the cells in r²SCAN+rVV10 at one k-point, without spin. A cell counts as relaxed if no force is over 0.15 eV/Å. A learned potential proposes how the ions follow a strain or a field, and directions in which it slides are pinned. That can leave one cell's modulus a fifth too high. The moduli are Voigt's averages, an upper bound. Neighbours are counted within 0.4 Å of the sum of their covalent radii but not across four-membered rings, and their means are over the atoms. The mean bond length averages each kind of bond's median. The formation energy is from the elements' crystals and molecules, whose runs had their own cutoff and k-meshes, with no correction. The electrons' responses are plain r²SCAN's. The spectrum is of independent electrons on a finer mesh, with the empty bands raised by HSE06's shift. Tauc's line is fitted where α is 100,000 to 400,000 per cm. The index is at 1550 nm, from that spectrum alone. The index leaves out the defects' absorption, below the Tauc gap or under 0.25 eV in r²SCAN. A nearly gapless cell's index can be a fifth from the others'.", "check_against_measurements": {"summary": "Against measurements on chalcogenide films and glasses, this method's mean error, and its root-mean-square error in a change, were: density 3% low and 4% (32 cases, and 1 with no value); Young's modulus 14% low and 20% (32 cases); index 7% high and 11% (18 cases); dielectric constant κ 4% high and 24% (8 cases, and 2 with no value); Tauc gap 22% low and 29% (27 cases). Over amorphous materials of all sorts, they were 1% high and 2% for 50 bond lengths, and 1% high and 13% for 53 coordination numbers. Between like materials the Tauc gap did no better than predicting no change. There were too few cases to judge dielectric constant κ. No formation energy or thermal conductivity was compared.", "properties": {"density": {"bar": "met", "least_change_taken_as_resolved": "10%"}, "Young's modulus": {"bar": "missed, with an error in a change of 20%, against a bar of 13% and 44% for predicting no change", "least_change_taken_as_resolved": "22%"}, "refractive index": {"bar": "missed, with an error in a change of 11%, against a bar of 3.5% and 22% for predicting no change", "least_change_taken_as_resolved": "13%"}, "mean bond length": {"bar": "missed, with an error in a change of 2.7% among films, against a bar of 2% and 22% for predicting no change", "least_change_taken_as_resolved": "4%"}, "mean coordination number": {"bar": "missed, with an error in a change of 13% (15% among films), against a bar of 10% and 69% for predicting no change", "least_change_taken_as_resolved": "17%"}}, "failed": {"Tauc gap, between like materials": "an error in a change of 29%, against a bar of 9% and 24% for predicting no change"}}, "remarks": ["Tauc's line is fitted to the cells' mean r²SCAN spectrum of independent electrons, raised by that much, where α is 100,000 to 400,000 cm⁻¹."], "density_g_per_cm3": {"mean": 5.353, "standard_error": 0.046, "cells": 5}, "youngs_modulus_gpa": {"mean": 21.222, "standard_error": 1.387, "cells": 5}, "refractive_index": {"mean": 3.684, "standard_error": 0.039, "cells": 3}, "static_dielectric_constant": {"mean": 28.279, "standard_error": 2.363, "cells": 2}, "tauc_gap_ev": {"mean": 0.997, "standard_error": 0.05, "cells": 3}, "mean_coordination": {"mean": 2.624, "standard_error": 0.024, "cells": 5}, "mean_bond_length_angstrom": {"mean": 2.686, "standard_error": 0.004, "cells": 5}, "formation_energy_ev_per_atom": {"mean": -0.139, "standard_error": 0.005, "cells": 5}, "reuss_lower_bound_on_youngs_modulus_gpa": 19.318, "neighbours": {"Sb": {"Sb": {"number": 0.858, "median_distance_angstrom": 2.923}, "Se": {"number": 2.304, "median_distance_angstrom": 2.642}}, "Se": {"Sb": {"number": 2.127, "median_distance_angstrom": 2.642}}}, "spectrum": {"note": "Near and below the gap it includes the defect states that so fast a quench leaves.", "photon_energy_ev": [0.5, 1.0, 1.5, 2.0, 2.5, 3.0, 3.5, 4.0], "epsilon_2": [0.0, 0.658, 4.397, 8.479, 12.808, 15.382, 15.183, 14.399]}, "notes_on_the_results": {"remarks": ["Cell 1 gave no response to a field. Its Born charges missed their sum rule by over 0.1 e an atom, as a stalled run's can, and it is left out.", "Cell 3 gave no relaxation. The relaxation stalled.", "HSE06's highest filled and lowest empty levels at Γ, which may be a defect's, lie 0.77, 1.00, 1.06 eV apart in the cells. It puts the six levels on each side of the gap 0.34 eV further apart, on average, than r²SCAN does.", "The cells' own indices are 3.654, 3.760, 3.637, and those cells' mean density is 5.311 g/cm³."]}, "run_times": ["melt and quench on a learned NEP in LAMMPS, and an anneal on PET-MAD-S 1.6, 6 runs (100 atoms): 722 to 860 s each on 4 vCPUs (AMD EPYC, Intel Xeon).", "r²SCAN+rVV10 relaxation in VASP, 6 runs (100 atoms): 578 to 2,541 s each on 16 vCPUs (AMD EPYC, Intel Xeon).", "r²SCAN response to a field in VASP, 3 runs (100 atoms): 1,702 to 3,765 s each on 16 vCPUs (AMD EPYC).", "r²SCAN+rVV10 elastic constants in VASP, 5 runs (100 atoms): 539 to 1,120 s each on 16 vCPUs (AMD EPYC).", "HSE06 levels in VASP, 3 runs (100 atoms): 133 to 164 s each on 16 vCPUs (AMD EPYC).", "r²SCAN optical spectrum in VASP, 3 runs (100 atoms): 327 to 635 s each on 16 vCPUs (AMD EPYC, Intel Xeon).", "r²SCAN+rVV10 force constants in VASP, 2 runs (100 atoms): 392 to 449 s each on 16 vCPUs (AMD EPYC)."]}